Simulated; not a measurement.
{"formula": "BaSnO3", "space_group": "Pm-3m", "property": "the electronic and static permittivities, Born charges and optical vibrations at Γ", "method": {"name": "a repeat of the dielectric response, starting from the crystal as relaxed in r²SCAN", "program": "VASP 6.6.1", "run_in": "r²SCAN", "the_first_calculation_was_run_in": "r²SCAN", "as_run": ["VASP calculated the response to a field from finite fields, and the vibrations at Γ from displacements in r²SCAN, for the crystal as our DFT code relaxed it."], "by_quantity": ["birefringence: r²SCAN, of the electrons alone, at long wavelengths; in size", "refractive index: r²SCAN, of the electrons alone, at long wavelengths"], "the_first_calculation_in_general": "Perturbation theory gives the electronic permittivity and, except in most magnets, the Born charges. Where it can't take the ground state's functional, another stands in. Harmonic vibrations give the ions' part. Against measurements, r²SCAN's electronic permittivity was typically 5% off (HSE06's 2%), at worst 31% high or 66% low, and the top frequency 3%. Across 120 crystals, r²SCAN's static permittivity was typically 4% off below 20, and 21% above. Our DFT code gives the electrons' response and force constants. A repeat uses VASP. Our own scripts take slopes where runs give only forces or Berry phases, impose symmetry and sum rules, find the modes, and apply Gonze and Lee's formulas.", "caveats": ["VASP's response to a field is on a fixed k-mesh, and unlike our DFT code's has no test of its own error."]}, "notes": ["VASP calculated the response to a field from finite fields, and the vibrations at Γ from displacements in r²SCAN, for the crystal as our DFT code relaxed it.", "VASP's response to a field is on a fixed k-mesh, and unlike our DFT code's has no test of its own error. We set its finite fields up to 2.5 times as strong as those from which VASP warns of tunnelling."], "values": {"electronic_permittivity": 4.35, "static_permittivity": 18.3, "refractive_index": 2.084, "birefringence": 0, "lowest_optical_vibration_at_Γ_in_cm⁻¹": 132, "highest_vibration_at_Γ_without_the_longitudinal_shift_in_cm⁻¹": 615, "highest_vibration_at_Γ_with_the_longitudinal_shift_in_cm⁻¹": 710}, "structure": {"cell": {"a": 4.131}, "sites": [["Ba", "1a", 0, 0, 0], ["Sn", "1b", 0.5, 0.5, 0.5], ["O", "3c", 0, 0.5, 0.5]], "relaxed_in": "r²SCAN", "starting_structure": "a measured one from the Crystallography Open Database"}, "notes_on_the_results": {"notes": ["Electronic permittivity ε∞, with the ions held: 4.35. Well below the gap and above the vibrations, the mean gives a refractive index of 2.084.", "Born charges in e, as means over directions: Ba +2.73, Sn +4.45, O −2.40 (principal values −3.35, −1.92 and −1.92).", "Static permittivity, with the ions free and the cell held: 18.3. Of the 14.0 that the ions add to the mean, 8.18 comes from the vibration at 246 cm⁻¹ (kinetic energy 74% O and 26% Sn) and 4.79 from that at 132 cm⁻¹ (55% Ba, 30% Sn and 15% O). The polar vibrations' mean frequency, weighted by what each adds and taken over inverse squares, is 184 cm⁻¹.", "Optical vibrations at Γ, without the longitudinal shift, in cm⁻¹: 132* (×3), 229 (×3), 246* (×3), 615* (×3). Those marked * are infrared-active. The lowest one's kinetic energy is 55% Ba, 30% Sn and 15% O, and the highest one's 95% O. With the field that a long polar wave brings, the highest frequency in any direction is 710 cm⁻¹."]}, "run_times": {"this_calculation": ["VASP, r²SCAN finite-field permittivity and Born charges with their ground state (5 atoms, 7×7×7 k-mesh): 56 min on 16 vCPUs (AMD EPYC).", "VASP, r²SCAN forces in one displaced cell for Γ phonons, 4 runs (5 atoms, 256 k-points): 28 to 53 s each on 16 vCPUs, summing to 2.5 min.", "Together these used 16 vCPU-hours."]}}